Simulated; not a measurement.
{"formula": "LaCrSb3", "space_group": "Pbcm", "property": "electric field gradients and quadrupole couplings", "method": {"name": "r²SCAN+rVV10", "program": "dft", "known_error": "In our tests on 74 crystals, none a known magnet or with a U, 83 quadrupole couplings lay typically 10% from the measured ones, but small ones can be far off, and in four salts with nearly degenerate d orbitals Fe's Mössbauer splittings were mostly 1.6 to 3 times too large."}, "notes": ["The gradients are for atoms at rest. Vzz is the tensor's principal value of largest size. A coupling is the size of eQVzz/h, for the isotope's tabulated quadrupole moment Q (Stone, IAEA, INDC(NDS)-0833, 2021). A site's number counts its element's sites in the structure's order.", "Spin–orbit coupling is left out, which can move the gradients at and beside Sb. In our tests it moved some heavy elements' by next to nothing, and Bi's in Bi₂Se₃ by over half.", "The remaining notes are on the crystal's structure and ground state.", "r²SCAN puts the magnetic metals Cr, Fe and Co too low in energy beside many of their compounds, so one that has been made can seem unstable, most of all where that element is among its competing phases.", "r²SCAN+rVV10 can give a metal moments that are too large, or that the real one lacks, and can choose the wrong order."], "caution": "Some of these results are doubtful; see the notes after them.", "structure": {"cell": {"a": 13.405, "b": 6.248, "c": 6.183}, "sites": [["La", "4d", 0.1904, 0.004, 0.25], ["Cr", "4c", 0.5901, 0.25, 0], ["Sb", "4c", 0.9987, 0.25, 0], ["Sb", "4d", 0.2814, 0.5006, 0.25], ["Sb", "4d", 0.4356, 0.1083, 0.25]], "relaxed_in": "r²SCAN+rVV10", "starting_structure": "a calculated one from the Materials Project"}, "values": {"sites": {"La": {"Vzz_1e21_V_per_m2": 2.96, "asymmetry": 0.53, "isotope": "139La", "quadrupole_coupling_size_MHz": 14.8, "highest_NQR_line_MHz": 3.07}, "Cr": {"Vzz_1e21_V_per_m2": 0.48, "asymmetry": 0.53, "isotope": "53Cr", "quadrupole_coupling_size_MHz": 1.75, "highest_NQR_line_MHz": 0.914}, "Sb1": {"Vzz_1e21_V_per_m2": -39.5, "asymmetry": 0.02, "Vzz_axis": "along a", "isotope": "121Sb", "quadrupole_coupling_size_MHz": 519, "highest_NQR_line_MHz": 156}, "Sb2": {"Vzz_1e21_V_per_m2": 21.9, "asymmetry": 0.12, "isotope": "121Sb", "quadrupole_coupling_size_MHz": 287, "highest_NQR_line_MHz": 85.9}, "Sb3": {"Vzz_1e21_V_per_m2": 21.7, "asymmetry": 0.52, "isotope": "121Sb", "quadrupole_coupling_size_MHz": 285, "highest_NQR_line_MHz": 81.7}}}, "ground_state": {"method": "r²SCAN+rVV10", "program": "dft", "energy_above_hull_meV_per_atom": 25, "magnetic_order": "antiferromagnetic"}, "notes_on_the_results": {"notes": ["By Löwdin's projections, Sb1's p orbital along the axis of Vzz holds 1.39 electrons, and the two across it 1.00 each on average; Sb2's p orbital along the axis of Vzz holds 1.09 electrons, and the two across it 1.30 each on average; Sb3's p orbital along the axis of Vzz holds 1.01 electrons, and the two across it 1.22 each on average. These counts move charge from anions to cations, so they compare only between sites with like neighbours, and to about 0.03 electron. In our tests such counts followed large changes of a gradient, but not always those of about 10%.", "At La and Cr, a coarser mesh of k-points may change the gradient by up to a quarter, or by 0.04 × 10²¹ V/m² where it is small.", "The gradients are those of the magnetic state, whose order, uneven filling of the orbitals or slight distortion can give a site a gradient or an asymmetry that the structure's symmetry forbids. Where it makes a site's atoms differ, the largest is given. Vzz runs from +16.2 to +21.9 at Sb2, from −13.7 to +21.7 at Sb3 and from +2.06 to +2.96 at La. An NQR line leaves out the hyperfine field of that order, which would split it.", "The remaining notes are on the crystal's structure and ground state.", "In its magnetic order, a distortion shifts atoms by up to 0.08 Å, which is averaged out in the structure that is given."]}, "run_times": {"this_property": ["r²SCAN+rVV10 single point with electric field gradients, 2 runs (40 atoms, spin-polarised): 4.3 min (60 k-points) and 7.0 min (112 k-points) on 16 vCPUs (AMD EPYC).", "r²SCAN+rVV10 single point (40 atoms, 80 k-points, spin-polarised): 8.5 min on 16 vCPUs (AMD EPYC).", "Together these used 5.3 vCPU-hours."]}}